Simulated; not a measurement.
{"formula": "RbBH4", "space_group": "F-43m", "property": "relaxed structure and ground state", "method": {"name": "r²SCAN0", "program": "dft", "in_general": "The crystal is relaxed with density functional theory in a plane-wave PAW code, using r²SCAN0, a hybrid of r²SCAN with a quarter of exact exchange, with spin. DFT starts from a learned potential's guess (PET-MAD or PET-OMat) where that lies near the starting structure, and from the starting structure too where the guess goes far. A few collinear magnetic orders are tried wherever a moment survives, and the relaxation keeps the starting symmetry unless such an order lowers it. All this is at 0 K, for perfectly ordered crystals, without zero-point energy, spin–orbit coupling, a Hubbard U or long-range dispersion forces. Here r²SCAN relaxes each crystal first and searches its magnetic orders. r²SCAN0 then relaxes it again on a coarser k-mesh, and its energy is corrected to the usual mesh by the change that r²SCAN shows between the two. In HSE06, where we tested it, that leaves an error of about 2 meV per atom in an insulator, and up to 20 in a metal. Where both functionals give a crystal no moments and a gap of over 0.15 eV, and r²SCAN shows that the coarser mesh displaces its structure, that is corrected in the same way.", "caveats": ["At room temperature it is cubic, with its BH₄ ions oriented at random. This is an ordered cubic model, in which they all have the same orientation."]}, "values": {"volume_Å3_per_atom": 13.82, "density_g_per_cm3": 2.01, "formation_energy_eV_per_atom": -0.461, "band_gap_eV": 8.29, "least_direct_gap_eV": 8.4, "magnetic_order": "none"}, "structure": {"cell": {"a": 6.923}, "sites": [["Rb", "4a", 0, 0, 0], ["B", "4b", 0.5, 0.5, 0.5], ["H", "16e", 0.3981, 0.3981, 0.3981]], "relaxed_in": "r²SCAN0", "starting_structure": "a calculated one from the Materials Project", "before_relaxation": {"space_group": "F-43m", "cell": {"a": 6.906}, "sites": [["Rb", "4a", 0, 0, 0], ["B", "4b", 0.5, 0.5, 0.5], ["H", "16e", 0.3976, 0.3976, 0.3976]]}}, "notes_on_the_results": {"notes": ["Relaxed RbBH₄: space group F-43m, 6 atoms in the primitive cell, 13.82 Å³ per atom, 2.01 g/cm³", "Neighbours: Rb has 12 H at 2.93 Å. B has 4 H at 1.22 Å. H has 1 B at 1.22 Å and 3 Rb at 2.93 Å.", "Formation energy: −0.461 eV per atom, from bcc Rb (space group Im-3m), α-rhombohedral B (space group R-3m) and H₂ molecules.", "Magnetism: no moments.", "r²SCAN had relaxed the crystal to 13.88 Å³ per atom.", "Band gap (r²SCAN0): 8.29 eV, indirect, from Γ to X. The least direct gap is 8.40 eV, at X. On this structure r²SCAN's gap is 6.50 eV, and its least direct gap is 6.60 eV."]}, "run_times": {"this_calculation": ["The learned potential PET-MAD, first guess at the structure, which DFT may not use (6 atoms): 17 s on 4 vCPUs (Intel Xeon).", "r²SCAN single point, 4 runs (6 atoms): from 5 s (8×8×8 k-mesh) to 8 s (5×5×5 k-mesh, spin-polarised) on 4 vCPUs (Intel Xeon), summing to 25 s.", "r²SCAN relaxation (6 atoms, 5×5×5 k-mesh, 4 steps): 6 s on 4 vCPUs (Intel Xeon).", "r²SCAN0 relaxation (6 atoms, 4×4×4 k-mesh, 4 steps): 8 s on 16 vCPUs (AMD EPYC).", "r²SCAN single point with band energies, 3 runs (6 atoms, 5×5×5 k-mesh): from 4 s (bands at 12 k-points) to 5 s (bands at 47 k-points) on 4 vCPUs (Intel Xeon), summing to 13 s.", "r²SCAN0 single point (6 atoms, 4×4×4 k-mesh): 5 s on 16 vCPUs (AMD EPYC).", "Together these used 7.5 vCPU-minutes."]}}